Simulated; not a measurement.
{"formula": "Fe4AlGe", "space_group": "C2/m", "property": "Bader charges", "method": {"name": "r²SCAN, with Bader's analysis of the density", "program": "our DFT code", "known_error": "In our tests on over 100 crystals, our DFT code's and VASP's mean charges of an element differed by 0.01 e in the median, and by about 0.3 e at most, in perchlorates, where our DFT code's match a calculation with all the electrons."}, "notes": ["Sites are numbered by element in the order of the structure's list, and are given only where an element's atoms differ by 0.05 e or more.", "A Bader charge is not an oxidation state: in a salt it's usually smaller, and in an alloy it also counts how the atoms share the space.", "Our own script averages the atoms' charges, and gives any maximum of the density on a bond between two like atoms of a non-metal or metalloid to those atoms.", "Electrons between the atoms, as in an electride, count as an atom's unless the density has a maximum there.", "The remaining notes are on the crystal's structure and ground state.", "r²SCAN puts the magnetic metals Cr, Fe and Co too low in energy beside many of their compounds, so one that has been made can seem unstable, most of all where that element is among its competing phases.", "r²SCAN can give a metal moments that are too large, or that the real one lacks, and can choose the wrong order."], "structure": {"cell": {"a": 8.761, "b": 4.085, "c": 5.151, "beta": 126.12}, "sites": [["Fe", "4i", 0.3312, 0, 0.0099], ["Fe", "4i", 0.3354, 0, 0.5189], ["Al", "2a", 0, 0, 0], ["Ge", "2c", 0, 0, 0.5]], "relaxed_in": "r²SCAN", "starting_structure": "a calculated one from the Alexandria database"}, "values": {"mean_charges_e": {"Fe": -0.18, "Al": 1.47, "Ge": -0.74}, "charges_of_unlike_sites_e": {"Fe1": -0.25, "Fe2": -0.11}, "mean_basin_volumes_Å3": {"Fe": 12.7, "Al": 7.4, "Ge": 16.3}}, "ground_state": {"method": "r²SCAN", "program": "our DFT code", "energy_above_hull_meV_per_atom": 39, "magnetic_order": "ferromagnetic"}, "run_times": {"this_property": ["Our DFT code, r²SCAN single point with Bader charges (6 atoms, 1,152 k-points, spin-polarised): 41 s on 16 vCPUs (AMD EPYC)."]}}